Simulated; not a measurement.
{"formula": "YCuO2", "space_group": "R-3m", "property": "surface energy and band edges", "of": {"face": "(0 1 -1 5)", "termination": "half a plane of Cu, with YO2 at 1.14 Å beneath it as cut"}, "method": {"name": "r²SCAN on a slab, with HSE06 for the band edges that are marked so", "program": "dft", "known_error": "In our tests on ten faces, ionisation energies were on average 0.4 eV off in HSE06 and 0.8 in r²SCAN, and up to 1.1 and 1.7 too low (MgO), and seven faces' affinities 0.3 and 0.4 eV off on average, and up to 0.9 and 1.2; the surface energy is untested."}, "notes": ["The band edges are the crystal's own, and leave out the face's states in the gap.", "The cut leaves half of one plane on each side, and a face that ends in a whole plane can have very different values.", "The cut breaks 7.4 Y–O (2.28 Å) and 3.7 Cu–O (1.81 Å) bonds per nm², for the two new faces together.", "The slab is bare and stoichiometric. A learned potential (PET-OMat) chose its cut and starting positions, from which r²SCAN relaxed it, with its middle held. A reconstruction may have been missed.", "The remaining notes are on the crystal's structure and ground state.", "r²SCAN binds monovalent Cu in oxides too weakly against divalent Cu and the metal, by about 0.1 eV for each Cu atom in our test against measurement. So it makes Cu₂O unstable against CuO and Cu, though the real one is stable.", "r²SCAN puts Cu's and Ag's filled d levels too high, so such a compound's gap is typically 0.8 to 1.5 eV too narrow, and can close."], "caution": "Some of these results are doubtful; see the notes after them.", "values": {"surface_energy_J_per_m2": 1.16, "ionisation_energy_eV": 4.48, "electron_affinity_eV": 1.56, "ionisation_energy_hse06_eV": 5.1, "electron_affinity_hse06_eV": 1.19, "gap_at_face_eV": 1.97, "empty_surface_states_below_conduction_bottom_eV": 0.95, "tensile_surface_stress_averaged_over_directions_N_per_m": 1.0, "outer_atoms_move_out_from_slab_middle_A": {"Cu": -1.02}}, "structure": {"cell": {"a": 3.533, "c": 17.001}, "sites": [["Y", "3a", 0, 0, 0], ["Cu", "3b", 0, 0, 0.5], ["O", "6c", 0, 0, 0.3936]], "relaxed_in": "r²SCAN", "starting_structure": "a calculated one from the Materials Project", "slab": {"atoms": 80, "thickness_A": 22.7, "surface_cell": {"a": 7.07, "b": 7.83, "gamma": 77.0}}}, "ground_state": {"method": "r²SCAN", "program": "dft", "energy_above_hull_meV_per_atom": 21, "magnetic_order": "none"}, "notes_on_the_results": {"notes": ["Relaxing moves Cu atoms by up to 1.2 Å, so the values are of a face that has rearranged, and may no longer end as it was cut.", "Another cut of this face gives 1.18 J/m²."]}, "run_times": {"this_property": ["The learned potential PET-OMat, first guess at the structure, which DFT may not use (4 atoms): 9 s on 4 vCPUs (Intel Xeon).", "The learned potential PET-OMat, screening and relaxations of candidate slabs, 3 runs (at most 128 atoms): from 22 s (1 face) to 2.6 min (12 faces) on 16 vCPUs, summing to 3.9 min.", "r²SCAN relaxation in a fixed cell, 8 runs (cell with vacuum): from 18 s (28 atoms, 15 k-points, 2 steps) to 9.2 min (80 atoms, 10 k-points, 7 steps) on 16 vCPUs (AMD EPYC), summing to 23 min.", "r²SCAN single point, 10 runs: from 4 s (4 atoms, 216 k-points) to 94 s (56 atoms, 4 k-points, cell with vacuum) on 4 vCPUs (AMD EPYC), summing to 4.9 min.", "r²SCAN single point, 6 runs (cell with vacuum): from 23 s (56 atoms, 4 k-points) to 1.9 min (80 atoms, 12 k-points) on 16 vCPUs, summing to 5.9 min.", "r²SCAN single point with band energies, 4 runs (cell with vacuum): from 29 s (28 atoms, 24 k-points, bands at 28 k-points) to 5.2 min (80 atoms, 12 k-points, bands at 23 k-points) on 16 vCPUs (AMD EPYC), summing to 10 min.", "r²SCAN single point with band energies, 2 runs (4 atoms, bands at 1 k-point): 1 s (108 k-points) and 2 s (196 k-points) on 4 vCPUs (AMD EPYC).", "HSE06 single point with band energies, 2 runs (4 atoms, 196 k-points): 40 s (bands at 1 k-point) and 44 s (bands at 3 k-points) on 16 vCPUs (Intel Xeon).", "HSE06 single point, 4 runs (cell with vacuum): from 1.8 min (20 atoms, 8 k-points) to 80 min (56 atoms, 4 k-points) on 16 vCPUs (AMD EPYC), summing to 2.6 h.", "Together these used 54 vCPU-hours.", "These runs were for 4 cuts of its faces together."]}}